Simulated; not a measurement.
{"formula": "CsRbGeI4", "space_group": "I4mm", "property": "relaxed structure and formation energy", "method": {"name": "r²SCAN+rVV10", "program": "our DFT code"}, "notes": ["A learned potential took the relaxation's first steps, and DFT finished it. No distortion of lower symmetry was looked for, except any that an order of spins or orbitals brings, so the crystal may be unstable against one.", "The values with spin–orbit coupling rest on a further run, with no atom moved. All the others leave it out. In our tests on six compounds, our DFT code and VASP differed by 0.01 eV per atom on average in the coupling's effect on the formation energy.", "The hull is built from a list of measured and predicted phases of these elements, in the same method. Most of those were relaxed by a learned potential and then loosely by DFT, which in a few left the potential's cell as it was.", "A label such as I1 counts that element's sites, in the structure's order.", "The formation energy is relative to bcc Cs, bcc Rb, diamond Ge and solid I₂.", "Our list of phases has no other structure of this formula, so none was compared.", "With spin–orbit coupling a gap in r²SCAN+rVV10 is usually too narrow, so it needn't be nearer the real one than the gap without."], "caution": "Some of these results are doubtful; see the notes after them.", "values": {"formation_energy_eV_per_atom": -1.129, "energy_above_hull_meV_per_atom": 26, "cohesive_energy_eV_per_atom": 2.77, "band_gap_eV": 1.01, "gap_is_direct": true, "least_direct_gap_eV": 1.01, "density_g_per_cm3": 4.22, "volume_Å3_per_atom": 44.87, "magnetic_order": "none", "formation_energy_with_spin_orbit_eV_per_atom": -1.116, "band_gap_with_spin_orbit_eV": 0.88, "least_direct_gap_with_spin_orbit_eV": 0.88, "dimensions_of_bonding": 3, "is_polar": true, "nearest_neighbours_Å": {"Ge–I": 2.9, "Rb–I": 3.67, "Cs–I": 3.72}, "neighbours": {"Cs": "9 I (1 at 3.72, 4 at 3.94 and 4 at 4.13 Å)", "Rb": "9 I (1 at 3.67, 4 at 3.86 and 4 at 4.12 Å)", "Ge": "6 I (4 at 2.90, 1 at 2.96 and 1 at 3.09 Å) [GeI₆ octahedron]", "I1": "1 Ge at 3.09 Å, 1 Rb at 3.67 Å and 4 Cs at 4.13 Å", "I2": "1 Ge at 2.96 Å, 1 Cs at 3.72 Å and 4 Rb at 4.12 Å", "I3": "2 Ge at 2.90 Å (179° apart), 2 Rb at 3.86 Å and 2 Cs at 3.94 Å"}, "lowest_mixture_of_other_formulas": [{"formula": "CsGeI3", "space_group": "R3m", "share_of_atoms": 0.714, "formation_energy_eV_per_atom": -0.933, "structure_is_from": "the Materials Project"}, {"formula": "RbI", "space_group": "Fm-3m", "share_of_atoms": 0.286, "formation_energy_eV_per_atom": -1.71, "structure_is_from": "the Materials Project"}], "energy_above_that_mixture_meV_per_atom": 26}, "structure": {"cell": {"a": 5.806, "c": 18.636}, "sites": [["Cs", "2a", 0, 0, 0], ["Rb", "2a", 0, 0, 0.2791], ["Ge", "2a", 0, 0, 0.6415], ["I", "2a", 0, 0, 0.4759], ["I", "2a", 0, 0, 0.8003], ["I", "4b", 0, 0.5, 0.1426]], "relaxed_in": "r²SCAN+rVV10", "before_relaxation": {"source": "a calculated one from the Alexandria database", "space_group": "I4mm", "cell": {"a": 5.948, "c": 19.001}, "sites": [["Cs", "2a", 0, 0, 0], ["Rb", "2a", 0, 0, 0.28], ["Ge", "2a", 0, 0, 0.6411], ["I", "2a", 0, 0, 0.4782], ["I", "2a", 0, 0, 0.7989], ["I", "4b", 0, 0.5, 0.1432]]}}, "notes_on_the_results": {"notes": ["Through its 6 I, Ge shares corners with 4 Ge (Ge–I–Ge 179°). That count leaves out Cs and Rb.", "No moments survive from a start with parallel spins.", "The band gap is direct, at the zone-boundary point k = (0.5, 0.5, 0). Here k is in the reciprocal axes of the conventional cell.", "At its size, the gap in r²SCAN+rVV10 is typically 20 to 40% too narrow, by our tests, and can be under half the real one."], "on_the_method": {"known_error": "On compounds with a large volume per atom in our tests, it missed measured formation enthalpies by 0.06 eV per atom and volumes by 1.7% on average. Its competing phases and elements may have used any of our builds. Put on one zero, their energies agreed within 0.13 meV per atom in nine of ten, but about one magnetic run in fifty ended in another state."}}, "run_times": {"relaxation_and_ground_state": ["The learned potential PET-MAD, first guess at the structure, which DFT may not use (7 atoms): 14 s on 4 vCPUs (AMD EPYC).", "Our DFT code, r²SCAN+rVV10 single point, 2 runs (7 atoms, 32 k-points): 8 s and 25 s (spin-polarised) on 4 vCPUs (Intel Xeon).", "Our DFT code, r²SCAN+rVV10 relaxation (7 atoms, 32 k-points, 7 steps): 22 s on 4 vCPUs (Intel Xeon).", "Our DFT code, r²SCAN+rVV10 relaxation (7 atoms, 147 k-points, 7 steps): 25 s on 16 vCPUs (Intel Xeon).", "Our DFT code, r²SCAN+rVV10 single point with band energies, 6 runs (7 atoms, 32 k-points): from 9 s (bands at 7 k-points) to 36 s (bands at 41 k-points) on 4 vCPUs (Intel Xeon), summing to 1.9 min.", "Our DFT code, r²SCAN+rVV10+SOC single point with band energies, 2 runs (7 atoms, 32 k-points): 17 s (bands at 7 k-points) and 26 s (with a search for the band edges over many further k-points) on 16 vCPUs (Intel Xeon).", "Together these used 30 vCPU-minutes."]}}